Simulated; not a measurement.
{"formula": "MoAl5", "space_group": "P321", "property": "surface energy and work function", "of": {"face": "(0 0 0 1)", "terminations": ["MoAl2, with 3 Al at 2.20 Å, MoAl2 at 4.39 Å, 3 Al at 6.58 Å, MoAl2 at 8.77 Å, 3 Al at 10.96 Å, MoAl2 at 13.16 Å, 3 Al at 15.36 Å, MoAl2 at 17.57 Å, 3 Al at 19.76 Å and Al at 21.89 Å beneath it as cut", "3 Al, with MoAl2 at 2.20 Å, 3 Al at 4.40 Å and Al at 6.52 Å beneath it as cut"]}, "method": {"name": "r²SCAN on a slab", "program": "dft", "known_error": "In our r²SCAN tests, work functions were 0.2 eV too low on average and up to 0.7 (37 faces of 16 crystals), and five elements' mean surface energies within 21% of measurement; compounds' are untested."}, "notes": ["The surface stress is rough: in our test on one face of a metal, it went from 0.8 to 1.9 N/m with the mesh and the thickness.", "The cut breaks 29.0 Al–Al (2.72 to 2.75 Å) and 14.5 Mo–Al (2.74 Å) bonds per nm², for the two new faces together.", "The slab's two sides differ, so its energy and stress are their means, and any pair of numbers is in the order of the terminations.", "The slab is bare and stoichiometric. A learned potential (PET-OMat) chose its cut and starting positions, from which r²SCAN relaxed it, with its middle held. A reconstruction may have been missed, and no other thickness was tried."], "structure": {"cell": {"a": 4.89, "c": 43.873}, "sites": [["Mo", "2c", 0, 0, 0.1497], ["Mo", "2c", 0, 0, 0.351], ["Mo", "2d", "1/3", "2/3", 0.0496], ["Mo", "2d", "1/3", "2/3", 0.2508], ["Mo", "2d", "1/3", "2/3", 0.5496], ["Al", "2c", 0, 0, 0.0487], ["Al", "2c", 0, 0, 0.2502], ["Al", "2c", 0, 0, 0.4515], ["Al", "2d", "1/3", "2/3", 0.1502], ["Al", "2d", "1/3", "2/3", 0.3516], ["Al", "2d", "1/3", "2/3", 0.4487], ["Al", "2d", "1/3", "2/3", 0.6511], ["Al", "2d", "1/3", "2/3", 0.7498], ["Al", "2d", "1/3", "2/3", 0.8499], ["Al", "2d", "1/3", "2/3", 0.9486], ["Al", "3e", 0.6587, 0, 0], ["Al", "3f", 0.3421, 0, 0.5], ["Al", "6g", -0.0069, 0.3252, 0.6996], ["Al", "6g", -0.0076, 0.3264, 0.9001], ["Al", "6g", 0.0056, 0.6721, 0.2002], ["Al", "6g", -0.0092, 0.6661, 0.4004]], "relaxed_in": "r²SCAN", "starting_structure": "a measured one from the Crystallography Open Database", "slab": {"atoms": 60, "thickness_A": 43.9, "surface_cell": {"a": 4.89, "b": 4.89, "gamma": 120.0}}}, "values": {"mean_surface_energy_J_per_m2": 1.6, "work_function_eV": [4.22, 4.28], "mean_tensile_surface_stress_averaged_over_directions_N_per_m": 3.4, "outer_atoms_move_out_from_slab_middle_A": [{"Al": 0.13, "Mo": -0.17}, {"Al": 0.1}]}, "ground_state": {"method": "r²SCAN", "program": "dft", "energy_above_hull_meV_per_atom": 0, "magnetic_order": "none"}, "notes_on_the_results": {"notes": ["Another cut of this face gives 1.6 J/m², as the mean of its two sides."]}, "run_times": {"this_property": ["The learned potential PET-OMat, first guess at the structure, which DFT may not use (60 atoms): 20 s on 4 vCPUs (Intel Xeon).", "The learned potential PET-OMat, screening and relaxations of candidate slabs, 7 runs: from 7 s (at most 112 atoms) to 4.0 min (at most 200 atoms, 7 faces) on 16 vCPUs (AMD EPYC), summing to 9.3 min.", "r²SCAN relaxation in a fixed cell, 5 runs (cell with vacuum): from 38 s (60 atoms, 64 k-points, 6 steps) to 5.4 min (180 atoms, 8 k-points, 6 steps) on 16 vCPUs (AMD EPYC), summing to 14 min.", "r²SCAN single point, 8 runs: from 56 s (60 atoms, 288 k-points) to 7.0 min (180 atoms, 24 k-points, cell with vacuum) on 16 vCPUs (AMD EPYC), summing to 31 min.", "Together these used 15 vCPU-hours.", "These runs were for 5 cuts of its faces together."]}}